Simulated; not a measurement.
{"formula": "LaHf2CuP4", "space_group": "Cmcm", "property": "electric field gradients and quadrupole couplings", "method": {"name": "r²SCAN", "program": "dft", "known_error": "In our tests on 74 crystals, 83 quadrupole couplings of various elements lay typically 10% from the measured ones, and within 25% four times in five, though small ones can be far off."}, "notes": ["The gradients are for atoms at rest. Vzz is the tensor's principal value of largest size. A coupling is the size of eQVzz/h, for the isotope's tabulated quadrupole moment Q (Stone, IAEA, INDC(NDS)-0833, 2021). A site's number counts its element's sites in the structure's order.", "Spin–orbit coupling is left out, which can move the gradients at and beside Hf. In our tests it moved some heavy elements' by next to nothing, and Bi's in Bi₂Se₃ by over half."], "caution": "Some of these results are doubtful; see the notes after them.", "structure": {"cell": {"a": 3.82, "b": 12.653, "c": 12.975}, "sites": [["La", "4c", 0, 0.1148, 0.25], ["Hf", "8f", 0, 0.3684, 0.061], ["Cu", "4c", 0, 0.8469, 0.25], ["P", "4a", 0, 0, 0], ["P", "4c", 0, 0.4437, 0.25], ["P", "8f", 0, 0.2669, 0.6136]], "relaxed_in": "r²SCAN", "starting_structure": "a calculated one from the Alexandria database"}, "values": {"sites": {"La": {"Vzz_1e21_V_per_m2": 9.21, "asymmetry": 0.8, "isotope": "139La", "quadrupole_coupling_size_MHz": 45.9, "highest_NQR_line_MHz": 9.15}, "Hf": {"Vzz_1e21_V_per_m2": -1.58, "asymmetry": 0.53, "isotope": "177Hf", "quadrupole_coupling_size_MHz": 129, "highest_NQR_line_MHz": 26.7}, "Cu": {"Vzz_1e21_V_per_m2": 1.79, "asymmetry": 0.99, "isotope": "63Cu", "quadrupole_coupling_size_MHz": 9.54, "highest_NQR_line_MHz": 5.5}, "P1": {"Vzz_1e21_V_per_m2": 2.51, "asymmetry": 0.74}, "P2": {"Vzz_1e21_V_per_m2": -1.93, "asymmetry": 0.55}, "P3": {"Vzz_1e21_V_per_m2": 1.09, "asymmetry": 0.16}}}, "ground_state": {"method": "r²SCAN", "program": "dft", "energy_above_hull_meV_per_atom": 0, "magnetic_order": "none"}, "notes_on_the_results": {"notes": ["By Löwdin's projections, Cu's d orbitals hold 9.67 electrons, and dxy + dx²−y² − (dxz + dyz)/2 − dz² is +0.01, with z along the axis of Vzz. These counts move charge from anions to cations, so they compare only between sites with like neighbours, and to about 0.03 electron. A positive imbalance makes Vzz more positive, but uneven p orbitals, which aren't counted, often outweigh it.", "At La, Hf, P1, P2 and P3, a coarser mesh of k-points may change the gradient by up to a quarter, or by 0.04 × 10²¹ V/m² where it is small.", "Where the asymmetry is near 1, Vzz's sign and axis say little."]}, "run_times": {"this_property": ["r²SCAN single point with electric field gradients, 2 runs (16 atoms): 16 s (324 k-points) and 26 s (640 k-points) on 16 vCPUs (AMD EPYC).", "r²SCAN single point (16 atoms, 324 k-points): 26 s on 16 vCPUs (AMD EPYC).", "Together these used 18 vCPU-minutes."]}}